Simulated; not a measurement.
{"series": "Capture at the levels of N_O–Cu_i in monoclinic HfO₂", "what_changes": "the charge", "about": "These values are gathered from the members' own records, and the series may have further members that aren't given here. A pair of members is compared in the methods that have both. The methods disagree on it if two put it in opposite orders, each by more than any stated margin, and it's otherwise too close to tell if one is within that margin. Signs are counted likewise. A percentage is null where the mean size is within the margin. Agreement between methods doesn't show that they're right.", "quantities": [{"quantity": "the level above the valence band, in eV", "methods_and_checks": ["DFT, in supercells of 120 to 224 sites, with the screened hybrid HSE06, r²SCAN with 1/ε∞ of exact exchange (DD-r²SCAN), the middle-range hybrid HISS and plain r²SCAN. Each has its own band edges and its own curves, along the line between the two charges' minima. A small v is a vacancy. HSE06's levels passed their lab check, missing 55 measured ones, mostly in Si, Ge and GaN, by 0.13 eV on average (10% of the gap), while HISS's and r²SCAN's failed it. HSE06's differences within a host missed by 0.14 eV, nearly their own mean size, its only three in oxides were about 0.4 eV too shallow, and no gate oxide or silicon nitride was checked."], "members": [{"member": "(+3/+2)", "note": "It lies on site 2 of O's 2 kinds (3 Hf at a mean 2.08 Å in the crystal). +3 is never the stable charge. Its own record has further notes.", "HSE06": 1.05, "DD-r²SCAN": 1.57, "HISS": 1.6, "r²SCAN": 0.43}, {"member": "(+2/+1)", "note": "It lies on site 2 of O's 2 kinds (3 Hf at a mean 2.08 Å in the crystal).", "HSE06": 1.6, "DD-r²SCAN": 1.94, "HISS": 1.98, "r²SCAN": 1.18}, {"member": "(+1/0)", "note": "It lies on site 1 of O's 2 kinds (4 Hf at a mean 2.20 Å in the crystal). Its own record has further notes.", "HSE06": 2.18, "DD-r²SCAN": 2.79, "HISS": 2.74, "r²SCAN": 1.39}, {"member": "(0/-1)", "note": "It lies on site 1 of O's 2 kinds (4 Hf at a mean 2.20 Å in the crystal). -1 is never the stable charge. Its own record has further notes. It's outside the gap in r²SCAN.", "HSE06": 5.53, "DD-r²SCAN": 6.06, "HISS": 6.32, "r²SCAN": 4.66}, {"member": "(-1/-2)", "note": "It lies on site 1 of O's 2 kinds (4 Hf at a mean 2.20 Å in the crystal). -1 is never the stable charge. Its own record has further notes.", "HSE06": 4.93, "DD-r²SCAN": 5.46, "HISS": 5.67, "r²SCAN": 4.08}], "agreement": {"margin": 0.03, "all methods": {"on_each_member's_sign": {"agree": 5, "disagree": 0}, "on_each_pair's_order": {"agree": 10, "disagree": 0}}, "DD-r²SCAN against HSE06": {"on_each_member's_sign": {"agree": 5, "disagree": 0}, "on_each_pair's_order": {"agree": 10, "disagree": 0}, "mean_difference": 0.506, "mean_absolute_difference_as_percent_of_the_mean_size": 16.5, "mean_absolute_difference_in_changes_between_members_as_percent_of_their_mean_size": 4.5}, "HISS against HSE06": {"on_each_member's_sign": {"agree": 5, "disagree": 0}, "on_each_pair's_order": {"agree": 10, "disagree": 0}, "mean_difference": 0.604, "mean_absolute_difference_as_percent_of_the_mean_size": 19.8, "mean_absolute_difference_in_changes_between_members_as_percent_of_their_mean_size": 8.2}, "r²SCAN against HSE06": {"on_each_member's_sign": {"agree": 5, "disagree": 0}, "on_each_pair's_order": {"agree": 10, "disagree": 0}, "mean_difference": -0.71, "mean_absolute_difference_as_percent_of_the_mean_size": 23.2, "mean_absolute_difference_in_changes_between_members_as_percent_of_their_mean_size": 9.2}}}, {"quantity": "the mean of the two charges' relaxation energies, in eV", "methods_and_checks": ["DFT, in supercells of 120 to 224 sites, with the screened hybrid HSE06, r²SCAN with 1/ε∞ of exact exchange (DD-r²SCAN), the middle-range hybrid HISS and plain r²SCAN. Each has its own band edges and its own curves, along the line between the two charges' minima. A small v is a vacancy. These missed their lab check: 20 in HSE06, mostly in GaN, were too large by 0.17 eV on average (53% of their mean), as an offset and not a factor, though changes within a host were good to 28%."], "members": [{"member": "(+3/+2)", "note": "It lies on site 2 of O's 2 kinds (3 Hf at a mean 2.08 Å in the crystal). +3 is never the stable charge. Its own record has further notes.", "HSE06": 0.99, "DD-r²SCAN": 1.03, "HISS": 1.07, "r²SCAN": 0.88}, {"member": "(+2/+1)", "note": "It lies on site 2 of O's 2 kinds (3 Hf at a mean 2.08 Å in the crystal).", "HSE06": 1.01, "DD-r²SCAN": 1.04, "HISS": 1.1, "r²SCAN": 0.9}, {"member": "(+1/0)", "note": "It lies on site 1 of O's 2 kinds (4 Hf at a mean 2.20 Å in the crystal). Its own record has further notes.", "HSE06": 1.5, "DD-r²SCAN": 1.57, "r²SCAN": 1.35}, {"member": "(0/-1)", "note": "It lies on site 1 of O's 2 kinds (4 Hf at a mean 2.20 Å in the crystal). -1 is never the stable charge. Its own record has further notes. HSE06's, DD-r²SCAN's, HISS's and r²SCAN's rest on an extended curve.", "HSE06": 0.92, "DD-r²SCAN": 0.95, "HISS": 0.98}, {"member": "(-1/-2)", "note": "It lies on site 1 of O's 2 kinds (4 Hf at a mean 2.20 Å in the crystal). -1 is never the stable charge. Its own record has further notes. r²SCAN's rests on an extended curve.", "HSE06": 1.46, "DD-r²SCAN": 1.51, "HISS": 1.57, "r²SCAN": 1.39}]}, {"quantity": "the classical barrier to capturing an electron, in eV, where the level is in the gap and the curves give one under 2.5", "methods_and_checks": ["DFT, in supercells of 120 to 224 sites, with the screened hybrid HSE06, r²SCAN with 1/ε∞ of exact exchange (DD-r²SCAN), the middle-range hybrid HISS and plain r²SCAN. Each has its own band edges and its own curves, along the line between the two charges' minima. A small v is a vacancy. These missed their lab check: half of 16 in HSE06 were 0.12 to 2.3 eV where the measured activation energy is under 0.09, so a high one doesn't show that the real capture is slow."], "members": [{"member": "(+3/+2)", "note": "It lies on site 2 of O's 2 kinds (3 Hf at a mean 2.08 Å in the crystal). +3 is never the stable charge. Its own record has further notes. HSE06's is over 2.5."}, {"member": "(+2/+1)", "note": "It lies on site 2 of O's 2 kinds (3 Hf at a mean 2.08 Å in the crystal)."}, {"member": "(+1/0)", "note": "It lies on site 1 of O's 2 kinds (4 Hf at a mean 2.20 Å in the crystal). Its own record has further notes."}, {"member": "(0/-1)", "note": "It lies on site 1 of O's 2 kinds (4 Hf at a mean 2.20 Å in the crystal). -1 is never the stable charge. Its own record has further notes. HSE06's and DD-r²SCAN's rest on an extended curve.", "DD-r²SCAN": 0.03}, {"member": "(-1/-2)", "note": "It lies on site 1 of O's 2 kinds (4 Hf at a mean 2.20 Å in the crystal). -1 is never the stable charge. Its own record has further notes.", "DD-r²SCAN": 0.01, "HISS": 0.09}]}, {"quantity": "the classical barrier to capturing a hole, in eV, where the level is in the gap and the curves give one under 2.5", "methods_and_checks": ["DFT, in supercells of 120 to 224 sites, with the screened hybrid HSE06, r²SCAN with 1/ε∞ of exact exchange (DD-r²SCAN), the middle-range hybrid HISS and plain r²SCAN. Each has its own band edges and its own curves, along the line between the two charges' minima. A small v is a vacancy. These missed their lab check: half of 16 in HSE06 were 0.12 to 2.3 eV where the measured activation energy is under 0.09, so a high one doesn't show that the real capture is slow."], "members": [{"member": "(+3/+2)", "note": "It lies on site 2 of O's 2 kinds (3 Hf at a mean 2.08 Å in the crystal). +3 is never the stable charge. Its own record has further notes.", "HSE06": 0.0, "DD-r²SCAN": 0.09, "HISS": 0.08, "r²SCAN": 0.05}, {"member": "(+2/+1)", "note": "It lies on site 2 of O's 2 kinds (3 Hf at a mean 2.08 Å in the crystal).", "r²SCAN": 0.03}, {"member": "(+1/0)", "note": "It lies on site 1 of O's 2 kinds (4 Hf at a mean 2.20 Å in the crystal). Its own record has further notes."}, {"member": "(0/-1)", "note": "It lies on site 1 of O's 2 kinds (4 Hf at a mean 2.20 Å in the crystal). -1 is never the stable charge. Its own record has further notes. HSE06's is over 2.5."}, {"member": "(-1/-2)", "note": "It lies on site 1 of O's 2 kinds (4 Hf at a mean 2.20 Å in the crystal). -1 is never the stable charge. Its own record has further notes. HSE06's is over 2.5."}]}]}